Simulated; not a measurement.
{"formula": "La8O8Te3Se", "space_group": "P4/mmm", "property": "elastic stiffness", "method": {"name": "r²SCAN, from the stresses under strains of about 1% with the atoms relaxed, at 0 K", "program": "dft", "known_error": "In our tests of r²SCAN on semiconductors and insulators without moments, the bulk modulus was typically 6% from the measured one (167 crystals), and the shear modulus 4%, mostly too high (57)."}, "notes": ["The constants are the independent ones, in Voigt's notation, with x along a and y in the plane of a and b.", "The first three moduli are a polycrystal's, as Hill's means of Reuss's and Voigt's bounds, and they give the sound speeds and the Debye temperature. The hydrostatic bulk modulus is a single crystal's, in the limit of zero pressure. The minimum conductivity is Cahill's estimate of what vibrations alone would carry in the same solid fully disordered, at high temperature, and isn't the crystal's.", "An elastically stable crystal can still have unstable vibrations.", "The values leave out spin–orbit coupling.", "The remaining notes are on the crystal's structure and ground state.", "The gap in r²SCAN is typically 20 to 30% too narrow, by our tests.", "With spin–orbit coupling a gap in r²SCAN is usually too narrow, so it needn't be nearer the real one than the gap without."], "caution": "Some of these results are doubtful; see the notes after them.", "values": {"bulk_modulus_GPa": 72.4, "shear_modulus_GPa": 25.2, "young_modulus_GPa": 67.7, "poisson_ratio": 0.34, "elastically_stable": true, "elastic_constants_GPa": {"C11": 158, "C12": 38.2, "C13": 39.8, "C33": 109, "C44": 8.1, "C66": 51.8}, "density_g_per_cm3": 6.41, "hydrostatic_bulk_modulus_GPa": 71.5, "bulk_modulus_bounds_GPa": [71.5, 73.4], "shear_modulus_bounds_GPa": [16.3, 34.1], "universal_anisotropy_index": 5.5, "bulk_over_shear_modulus": 2.88, "young_moduli_along_x_y_z_GPa": [140, 140, 92.8], "linear_compressibilities_along_x_y_z_per_TPa": [3.79, 3.79, 6.41], "longitudinal_sound_speed_km_per_s": 4.07, "transverse_sound_speed_km_per_s": 1.98, "mean_sound_speed_km_per_s": 2.23, "debye_temperature_K": 236, "minimum_lattice_thermal_conductivity_W_per_m_K": 0.57}, "structure": {"cell": {"a": 4.105, "c": 26.143}, "sites": [["La", "2g", 0, 0, 0.1727], ["La", "2g", 0, 0, 0.3331], ["La", "2h", 0.5, 0.5, 0.0802], ["La", "2h", 0.5, 0.5, 0.4254], ["O", "4i", 0, 0.5, 0.1264], ["O", "4i", 0, 0.5, 0.3793], ["Te", "1a", 0, 0, 0], ["Te", "2h", 0.5, 0.5, 0.2529], ["Se", "1b", 0, 0, 0.5]], "relaxed_in": "r²SCAN", "starting_structure": "a calculated one from the Materials Project"}, "ground_state": {"method": "r²SCAN", "program": "dft", "energy_above_hull_meV_per_atom": 4, "magnetic_order": "none"}, "notes_on_the_results": {"notes": ["The crystal is so anisotropic that its polycrystal's shear modulus, and what follows from that, is only a rough guide."]}, "run_times": {"this_property": ["r²SCAN relaxation in a fixed cell for the elastic constants, 5 runs (20 atoms, 50 k-points): from 8 s (1 step) to 32 s (5 steps) on 16 vCPUs (AMD EPYC), summing to 2.0 min."]}}